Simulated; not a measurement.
{"formula": "RbAgAl2Cl8", "space_group": "P-3", "property": "effective masses", "method": {"name": "r²SCAN+rVV10 without spin–orbit coupling or phonons, as the bare bands' conductivity masses, averaged over each edge's carriers at 300 K", "program": "The DFT code and BoltzTraP2 26.3.1", "known_error": "We have no test on bands as narrow as its holes', whose masses depend strongly on the functional, and whose real carriers often hop as small polarons, while in our tests the electrons' masses of 12 semiconductors were 8% off HSE06's."}, "notes": ["A carrier's mass is the harmonic mean over directions.", "The distance to the next band is the least at one k-point, among the states within 0.1 eV of the edge.", "The remaining notes are on the crystal's structure and ground state.", "r²SCAN+rVV10 puts Cu's and Ag's filled d levels too high, so such a compound's gap is typically 1 to 2 eV too narrow, and can close."], "values": {"electron_mass_mₑ": 0.48, "electron_masses_by_direction_mₑ": {"in the ab plane": 0.49, "along c": 0.47}, "electron_density_of_states_mass_mₑ": 0.47, "effective_density_of_conduction_states_at_300_K_per_cm3": 8e+18, "conduction_bottom_at": "Γ", "distance_to_the_next_conduction_band_eV": 1.69, "hole_mass_mₑ": 7.6, "hole_masses_by_direction_mₑ": {"in the ab plane": 6.1, "along c": 15}, "hole_density_of_states_mass_mₑ": 12, "effective_density_of_valence_states_at_300_K_per_cm3": 1.1e+21, "valence_top_at": "M", "distance_to_the_next_valence_band_eV": 0.0}, "structure": {"cell": {"a": 6.304, "c": 9.164}, "sites": [["Rb", "1a", 0, 0, 0], ["Ag", "1b", 0, 0, 0.5], ["Al", "2d", "1/3", "2/3", 0.2473], ["Cl", "2d", "1/3", "2/3", 0.0133], ["Cl", "6g", 0.0057, 0.3451, 0.3184]], "relaxed_in": "r²SCAN+rVV10", "starting_structure": "a calculated one from the Alexandria database"}, "ground_state": {"method": "r²SCAN+rVV10", "program": "dft", "energy_above_hull_meV_per_atom": 0, "magnetic_order": "none"}, "run_times": {"this_property": ["r²SCAN+rVV10 single point with band energies, 5 runs (12 atoms, 36 k-points): from 6 s (bands at 38 k-points) to 19 s (bands at 259 k-points) on 16 vCPUs (Intel Xeon), summing to 58 s.", "BoltzTraP2, band interpolation and Boltzmann transport (12 atoms, 3 bands, 391 irreducible k-points): 5 s on 4 vCPUs (Intel Xeon).", "Together these used 16 vCPU-minutes."]}}